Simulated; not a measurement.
{"formula": "Ba4AlSbO8", "space_group": "Cmmm", "property": "relaxed structure and formation energy", "method": {"name": "r²SCAN", "program": "dft", "known_error": "On oxides and halides in our tests, it missed measured formation enthalpies by 0.07 eV per atom and volumes by 1% on average. Its competing phases and elements may have used any of our builds. Put on one zero, their energies agreed within 0.13 meV per atom in nine of ten, but about one magnetic run in fifty ended in another state."}, "notes": ["A learned potential took the relaxation's first steps, and DFT finished it. No distortion of lower symmetry was looked for, except any that an order of spins or orbitals brings, so the crystal may be unstable against one.", "The values with spin–orbit coupling rest on a further run, with no atom moved. All the others leave it out.", "The hull is built from a list of measured and predicted phases of these elements, in the same method. Most of those were relaxed by a learned potential and then loosely by DFT, which in a few left the potential's cell as it was.", "A label such as Ba1 counts that element's sites, in the structure's order.", "The formation energy is relative to bcc Ba, fcc Al, rhombohedral Sb and O₂ molecules.", "Our list of phases has no other structure of this formula, so none was compared.", "The gap in r²SCAN is typically 20 to 30% too narrow, by our tests."], "structure": {"cell": {"a": 5.702, "b": 13.236, "c": 5.696}, "sites": [["Ba", "4i", 0, 0.3521, 0], ["Ba", "4j", 0, 0.1441, 0.5], ["Al", "2a", 0, 0, 0], ["Sb", "2c", 0.5, 0, 0.5], ["O", "4i", 0, 0.1434, 0], ["O", "4j", 0, 0.3487, 0.5], ["O", "8o", 0.2512, 0, 0.2513]], "relaxed_in": "r²SCAN", "before_relaxation": {"source": "a calculated one, made by putting other elements into a structure from the Materials Project or the Crystallography Open Database and relaxing it with the learned potential PET-OMat", "space_group": "Cmmm", "cell": {"a": 5.793, "b": 13.322, "c": 5.788}, "sites": [["Ba", "4i", 0, 0.3531, 0], ["Ba", "4j", 0, 0.1434, 0.5], ["Al", "2a", 0, 0, 0], ["Sb", "2c", 0.5, 0, 0.5], ["O", "4i", 0, 0.143, 0], ["O", "4j", 0, 0.3475, 0.5], ["O", "8o", 0.2518, 0, 0.2515]]}}, "values": {"formation_energy_eV_per_atom": -2.78, "energy_above_hull_meV_per_atom": 0, "cohesive_energy_eV_per_atom": 5.42, "band_gap_eV": 3.5, "gap_is_direct": false, "least_direct_gap_eV": 3.53, "density_g_per_cm3": 6.38, "volume_Å3_per_atom": 15.35, "magnetic_order": "none", "formation_energy_with_spin_orbit_eV_per_atom": -2.778, "band_gap_with_spin_orbit_eV": 3.5, "least_direct_gap_with_spin_orbit_eV": 3.53, "dimensions_of_bonding": 3, "is_polar": false, "nearest_neighbours_Å": {"Al–O": 1.9, "Sb–O": 2.0, "Ba–O": 2.71}, "neighbours": {"Ba1 and Ba2": "9 O at 2.71 to 2.85 Å", "Al": "6 O (2 at 1.90 and 4 at 2.02 Å) [AlO₆ octahedron]", "Sb": "6 O at 2.00 Å [SbO₆ octahedron]", "O1": "1 Al at 1.90 Å and 5 Ba (1 at 2.76 and 4 at 2.85 Å)", "O2": "1 Sb at 2.00 Å and 5 Ba (1 at 2.71 and 4 at 2.85 Å)", "O3": "1 Sb at 2.00 Å, 1 Al at 2.02 Å (Sb–O–Al 180°) and 4 Ba (2 at 2.77 and 2 at 2.81 Å)"}, "shortest_distances_of_other_pairs_Å": {"Ba–Al": 3.43, "Ba–Sb": 3.43, "Ba–Ba": 3.81}, "lowest_mixture_of_other_formulas": [{"formula": "Ba5Sb2O10", "space_group": "Cmc2_1", "share_of_atoms": 0.607, "formation_energy_eV_per_atom": -2.533, "structure_is_by_analogy": true}, {"formula": "Ba4Al2O7", "space_group": "Cmce", "share_of_atoms": 0.279, "formation_energy_eV_per_atom": -3.105, "structure_is_from": "the Materials Project"}, {"formula": "Ba3Al4O9", "space_group": "P-1", "share_of_atoms": 0.114, "formation_energy_eV_per_atom": -3.273, "structure_is_by_analogy": true}], "energy_above_that_mixture_meV_per_atom": -3}, "notes_on_the_results": {"notes": ["Through its 9 O, Ba1 shares faces with 5 Ba, 2 Al and 2 Sb, edges with 4 Ba, and corners with 8 Ba and 1 Al. Through its 9 O, Ba2 shares faces with 5 Ba, 2 Al and 2 Sb, edges with 4 Ba, and corners with 8 Ba and 1 Sb. Through its 6 O, Al shares faces with 8 Ba, and corners with 2 Ba and 4 Sb. Through its 6 O, Sb shares faces with 8 Ba, and corners with 2 Ba and 4 Al.", "The relaxed crystal is itself among the listed phases, one built by analogy with a form of Ba₄InSbO₈.", "No moments survive from a start with parallel spins.", "The band gap is indirect, from the zone-boundary point k = (0, 1, 0.5) to Γ. The least direct gap lies at Γ. Here k is in the reciprocal axes of the conventional cell."]}, "run_times": {"relaxation_and_ground_state": ["The learned potential PET-MAD, first guess at the structure, which DFT may not use (14 atoms): 12 s on 4 vCPUs (Intel Xeon).", "r²SCAN single point, 3 runs (14 atoms): from 9 s (36 k-points) to 11 s (200 k-points) on 4 vCPUs (AMD EPYC), summing to 30 s.", "r²SCAN relaxation (14 atoms, 48 k-points, 6 steps): 18 s on 4 vCPUs (AMD EPYC).", "r²SCAN single point with band energies, 2 runs (14 atoms, 48 k-points): 9 s (bands at 22 k-points) and 12 s (bands at 59 k-points) on 4 vCPUs (AMD EPYC).", "r²SCAN+SOC single point with band energies (14 atoms, 36 k-points, bands at 10 k-points): 8 s on 16 vCPUs (AMD EPYC).", "Together these used 7.5 vCPU-minutes."]}}